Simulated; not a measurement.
{"formula": "CoSO4", "space_group": "P3_121", "property": "orbital make-up of the electronic states", "method": {"name": "r²SCAN+U (U = 2.3 eV on Co), with Löwdin's projections of the states", "program": "our DFT code", "known_error": "In our tests on eleven compounds of Cr to Ni, VASP's U, which acts on other orbitals than our DFT code's, gave the d states 1 to 9 points more of the valence edge, in one made the lowest empty state another band's, and moved the d states' centre up by up to 0.4 eV and the anion's p down by up to 0.6 in the five where those were compared, while another choice of orbitals often changes a share by 10 to 60% of itself."}, "notes": ["Our DFT code projects the states on free atoms' orbitals, made orthogonal by Löwdin's method, and our own script averages over energy, so counts and shares are approximate.", "A shell's centre is the mean energy of the middle 80% of its filled states, over all its element's atoms, and its marks are the means around their 10% and 90% points. Its count includes its share of the bonds, so a formally empty shell has one too.", "What a shell has below the lowest energy that is counted, as in the 2s bands of N, O and F, is left out, so its count can be short.", "Energies are from the valence-band top, and states are counted down to −12 eV. A shell may have gaps between its marks, so its centre is a mean and needn't be a level. Weight in a distant band can pull a mark far out, and the centre too.", "The U lowers the filled states of the shell that it acts on and raises the empty ones, so these figures depend on its size.", "The shares of the highest filled and the lowest empty state are means over any states that are degenerate with them. Those within 0.3 eV can differ, since a flatter band nearby can outweigh that state.", "The rest of the states lies in shells that aren't named, such as most elements' outer s, or in no orbital, as between the atoms. Most metals' empty p shells aren't projected on, so their neighbours' counts and shares take in part of that weight.", "The remaining notes are on the crystal's structure and ground state.", "In our tests on oxides, the gap in r²SCAN with a U missed measured ones by 0.5 eV on average, and was about as often too wide as too narrow.", "r²SCAN+U can choose the wrong magnetic order, or give one to a crystal that really has none."], "caution": "The crystal's structure or ground state is in some doubt; see the notes after the results.", "structure": {"cell": {"a": 4.879, "c": 11.536}, "sites": [["Co", "3a", 0.4641, 0, "1/3"], ["S", "3b", 0.4556, 0, "5/6"], ["O", "6c", 0.062, 0.6592, 0.2694], ["O", "6c", 0.1406, 0.7233, 0.8079]], "relaxed_in": "r²SCAN+U (U = 2.3 eV on Co)", "starting_structure": "a calculated one from the Alexandria database"}, "values": {"filled_shells": {"Co 3d": {"electrons_per_atom": 7.2, "centre_eV": -2.42, "lower_mark_eV": -5.3, "upper_mark_eV": -0.3}, "S 3p": {"electrons_per_atom": 1.2, "centre_eV": -6.88, "lower_mark_eV": -7.6, "upper_mark_eV": -3.5}, "O 2p": {"electrons_per_atom": 4.9, "centre_eV": -3.63, "lower_mark_eV": -7.7, "upper_mark_eV": -0.9}}, "shares_within_0.3_eV_of_the_valence_band_top_percent": {"Co 3d": 57, "O 2p": 42, "the rest": 1}, "shares_within_0.3_eV_of_the_conduction_band_bottom_percent": {"Co 3d": 89, "O 2p": 5, "S 3p": 1, "the rest": 5}, "shares_of_the_highest_filled_state_percent": {"Co 3d": 53, "O 2p": 46, "the rest": 1}, "shares_of_the_lowest_empty_state_percent": {"Co 3d": 91, "O 2p": 4, "S 3p": 1, "the rest": 5}}, "ground_state": {"method": "r²SCAN+U", "program": "our DFT code", "energy_above_hull_meV_per_atom": 42, "magnetic_order": "antiferromagnetic"}, "notes_on_the_results": {"notes": ["The remaining notes are on the crystal's structure and ground state.", "The crystal lies 42 meV per atom above another structure of this formula, one from the Materials Project in space group Cmcm.", "The electrons with a U may settle in several states, and this is the lowest that a search found in this cell."]}, "run_times": {"this_property": ["Our DFT code, r²SCAN+U single point with density of states (36 atoms, 144 k-points, 1,008-point k-mesh for the density of states, spin-polarised): 7.3 min on 16 vCPUs (AMD EPYC)."]}}